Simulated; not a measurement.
{"series": "NH₂ on the dangling bonds in a stack of SiO₂ on Si(110)", "what_changes": "the site", "about": "These values are gathered from the members' own records, and the series may have further members that aren't given here. A pair of members is compared in the methods that have both. The methods disagree on it if two put it in opposite orders, each by more than any stated margin, and it's otherwise too close to tell if one is within that margin. Signs are counted likewise. A percentage is null where the mean size is within the margin. Agreement between methods doesn't show that they're right.", "quantities": [{"quantity": "the binding energy against the free atoms or radicals, in eV, with the Fermi level at mid-gap in Si", "methods_and_checks": ["Plane-wave PAW DFT, with waves that fade out about a cutoff of 510 eV and end at 561, the one k-point (¼, ¼, ¼) and 0.01 eV of Gaussian smearing. The meta-GGA r²SCAN and the screened hybrid HSE06 each relaxed all the atoms, at a fixed lattice. The learned potential PET-MAD proposed the forms. Each defect is in its lowest held charge, and a group such as OH is whole unless a note says otherwise. A layer's band edges are calculated apart, in the same functional on a k-mesh, and lined up by the potential at its inner atoms. They are the bulk material's, and lack a thin layer's confinement, though a monolayer's are those of the lone sheet. A crystal's have r²SCAN's shift from spin–orbit coupling, which nothing else has, and a glass's lie in the tails of its bands. Against 10 measured activation energies of H₂'s reaction with dangling bonds and of the H's loss, with zero-point terms, HSE06 was 0.35 eV off on average (16% of their size). That missed our marks, but beat predicting no change between like cases. The others' mean misses were: HISS 0.36 eV (17%), r²SCAN 0.39 eV (18%). At the Si and Ge of a channel, its barriers counted from H₂ in the gas were on average 0.33 eV too low (21%), and its energies to free an H atom 0.48 eV too high (18%). Some of the measured barriers count from H₂ dissolved in the oxide, which could move that first error by 0.1 eV (6%) either way. Those are all in Si, SiGe, SiC or SiO₂, and no other material's, passivant's or step's energy was checked. r²SCAN's anharmonic X–H stretches were on average 2.6% from 12 measured ones, some of them on free surfaces. That failed our check, as it did no better between like cases than predicting no change. Against 10 measured levels of dangling bonds at Si and SiC under SiO₂, HSE06 was 0.58 eV off on average (28% of the gap). That failed our check, as it did no better between like cases than predicting no change. On Si its +1/0 levels were on average 0.31 eV too low (28%), and its 0/−1 levels 0.13 eV too high (12%). On SiC those of a C adatom over a second-layer C, which may not be the measured centre, were 2.01 eV too high (62%). Against 46 measured levels of main-group defects in bulk crystals, placed in the middle of such stacks' channels, HSE06 gave a value for 43, and was 0.13 eV off on average (7% of the gap). That missed our marks, but beat predicting no change between like cases. Against 24 measured levels of transition metals placed likewise, HSE06 was 0.18 eV off on average (13% of the gap). That passed our check. Against 9 measured levels in insulators, which are less surely assigned, HSE06 gave a value for 7, and was 0.54 eV off on average (8% of the insulator's calculated gap), mostly too low. That missed our marks, but beat predicting no change between like cases. Against 36 measured valence offsets at insulators, HSE06 was 0.73 eV off on average (36% of their size), mostly too low. That missed our marks, but beat predicting no change between like cases. HSE06's isotropic hyperfine couplings were a median of 22% from 9 measured ones. That missed our marks, but beat predicting no change between like cases. For SiO₂ on Si(110), the HSE06 barrier for holes from Si into amorphous SiO₂, as a mean over its interfaces, is 0.91 eV (20%) under the median of 4 laboratories' measurements. For SiO₂ on Si(110), the HSE06 barrier for electrons from the valence edge of Si into amorphous SiO₂, as a mean over its interfaces, is 0.33 eV (8%) under the median of 2 laboratories' measurements."], "members": [{"member": "a dangling bond on Si, backed by three O, at H127, 4.3 Å into the amorphous SiO₂ from interface 2, Si(110) under SiO₂", "note": "At mid-gap HSE06 has the charge +1 when bare, and 0 with the passivant. The stack was built round an H atom at this site, so a larger passivant may have less room than one that was there as the insulator grew.", "HSE06": 4.64, "HISS": 4.71, "r²SCAN": 4.79}, {"member": "a dangling bond on Si, backed by two O and one Si, at H123, 1.4 Å into the amorphous SiO₂ from interface 1, Si(110) under SiO₂", "note": "At mid-gap HSE06 has the charge +1 when bare, and 0 with the passivant. The stack was built round an H atom at this site, so a larger passivant may have less room than one that was there as the insulator grew.", "HSE06": 4.28, "HISS": 4.4, "r²SCAN": 4.41}], "agreement": {"margin": 0.05, "all methods": {"on_each_member's_sign": {"agree": 2, "disagree": 0}, "on_each_pair's_order": {"agree": 1, "disagree": 0}}, "HISS against HSE06": {"on_each_member's_sign": {"agree": 2, "disagree": 0}, "on_each_pair's_order": {"agree": 1, "disagree": 0}, "mean_difference": 0.095, "mean_absolute_difference_as_percent_of_the_mean_size": 2.1, "mean_absolute_difference_in_changes_between_members_as_percent_of_their_mean_size": 13.9}, "r²SCAN against HSE06": {"on_each_member's_sign": {"agree": 2, "disagree": 0}, "on_each_pair's_order": {"agree": 1, "disagree": 0}, "mean_difference": 0.14, "mean_absolute_difference_as_percent_of_the_mean_size": 3.1, "mean_absolute_difference_in_changes_between_members_as_percent_of_their_mean_size": 5.6}}}, {"quantity": "the energy that passivation takes up, in eV, with atoms exchanged with their elements and the Fermi level at mid-gap in Si", "methods_and_checks": ["Plane-wave PAW DFT, with waves that fade out about a cutoff of 510 eV and end at 561, the one k-point (¼, ¼, ¼) and 0.01 eV of Gaussian smearing. The meta-GGA r²SCAN and the screened hybrid HSE06 each relaxed all the atoms, at a fixed lattice. The learned potential PET-MAD proposed the forms. Each defect is in its lowest held charge, and a group such as OH is whole unless a note says otherwise. A layer's band edges are calculated apart, in the same functional on a k-mesh, and lined up by the potential at its inner atoms. They are the bulk material's, and lack a thin layer's confinement, though a monolayer's are those of the lone sheet. A crystal's have r²SCAN's shift from spin–orbit coupling, which nothing else has, and a glass's lie in the tails of its bands. Against 10 measured activation energies of H₂'s reaction with dangling bonds and of the H's loss, with zero-point terms, HSE06 was 0.35 eV off on average (16% of their size). That missed our marks, but beat predicting no change between like cases. The others' mean misses were: HISS 0.36 eV (17%), r²SCAN 0.39 eV (18%). At the Si and Ge of a channel, its barriers counted from H₂ in the gas were on average 0.33 eV too low (21%), and its energies to free an H atom 0.48 eV too high (18%). Some of the measured barriers count from H₂ dissolved in the oxide, which could move that first error by 0.1 eV (6%) either way. Those are all in Si, SiGe, SiC or SiO₂, and no other material's, passivant's or step's energy was checked. r²SCAN's anharmonic X–H stretches were on average 2.6% from 12 measured ones, some of them on free surfaces. That failed our check, as it did no better between like cases than predicting no change. Against 10 measured levels of dangling bonds at Si and SiC under SiO₂, HSE06 was 0.58 eV off on average (28% of the gap). That failed our check, as it did no better between like cases than predicting no change. On Si its +1/0 levels were on average 0.31 eV too low (28%), and its 0/−1 levels 0.13 eV too high (12%). On SiC those of a C adatom over a second-layer C, which may not be the measured centre, were 2.01 eV too high (62%). Against 46 measured levels of main-group defects in bulk crystals, placed in the middle of such stacks' channels, HSE06 gave a value for 43, and was 0.13 eV off on average (7% of the gap). That missed our marks, but beat predicting no change between like cases. Against 24 measured levels of transition metals placed likewise, HSE06 was 0.18 eV off on average (13% of the gap). That passed our check. Against 9 measured levels in insulators, which are less surely assigned, HSE06 gave a value for 7, and was 0.54 eV off on average (8% of the insulator's calculated gap), mostly too low. That missed our marks, but beat predicting no change between like cases. Against 36 measured valence offsets at insulators, HSE06 was 0.73 eV off on average (36% of their size), mostly too low. That missed our marks, but beat predicting no change between like cases. HSE06's isotropic hyperfine couplings were a median of 22% from 9 measured ones. That missed our marks, but beat predicting no change between like cases. For SiO₂ on Si(110), the HSE06 barrier for holes from Si into amorphous SiO₂, as a mean over its interfaces, is 0.91 eV (20%) under the median of 4 laboratories' measurements. For SiO₂ on Si(110), the HSE06 barrier for electrons from the valence edge of Si into amorphous SiO₂, as a mean over its interfaces, is 0.33 eV (8%) under the median of 2 laboratories' measurements."], "members": [{"member": "a dangling bond on Si, backed by three O, at H127, 4.3 Å into the amorphous SiO₂ from interface 2, Si(110) under SiO₂", "note": "At mid-gap HSE06 has the charge +1 when bare, and 0 with the passivant. The stack was built round an H atom at this site, so a larger passivant may have less room than one that was there as the insulator grew.", "HSE06": -3.16, "HISS": -3.35, "r²SCAN": -3.3}, {"member": "a dangling bond on Si, backed by two O and one Si, at H123, 1.4 Å into the amorphous SiO₂ from interface 1, Si(110) under SiO₂", "note": "At mid-gap HSE06 has the charge +1 when bare, and 0 with the passivant. The stack was built round an H atom at this site, so a larger passivant may have less room than one that was there as the insulator grew.", "HSE06": -2.8, "HISS": -3.05, "r²SCAN": -2.92}], "agreement": {"margin": 0.05, "all methods": {"on_each_member's_sign": {"agree": 2, "disagree": 0}, "on_each_pair's_order": {"agree": 1, "disagree": 0}}, "HISS against HSE06": {"on_each_member's_sign": {"agree": 2, "disagree": 0}, "on_each_pair's_order": {"agree": 1, "disagree": 0}, "mean_difference": -0.22, "mean_absolute_difference_as_percent_of_the_mean_size": 7.4, "mean_absolute_difference_in_changes_between_members_as_percent_of_their_mean_size": 16.7}, "r²SCAN against HSE06": {"on_each_member's_sign": {"agree": 2, "disagree": 0}, "on_each_pair's_order": {"agree": 1, "disagree": 0}, "mean_difference": -0.13, "mean_absolute_difference_as_percent_of_the_mean_size": 4.4, "mean_absolute_difference_in_changes_between_members_as_percent_of_their_mean_size": 5.6}}}]}